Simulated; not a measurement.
{"formula": "LiYb4AuO8", "space_group": "Cmmm", "property": "electric field gradients and quadrupole couplings", "method": {"name": "r²SCAN", "program": "dft", "known_error": "These runs use the DFT code's usual PAW data, as the ground state did."}, "notes": ["The gradients are for atoms at rest. Vzz is the tensor's principal value of largest size. A coupling is the size of eQVzz/h, for the isotope's tabulated quadrupole moment Q (Stone, IAEA, INDC(NDS)-0833, 2021). A site's number counts its element's sites in the structure's order.", "Spin–orbit coupling is left out, which can move the gradients at and beside Yb and Au. In our tests it moved some heavy elements' by next to nothing, and Bi's in Bi₂Se₃ by over half.", "The gradients are those of the magnetic state, whose order, uneven filling of the orbitals or slight distortion can give a site a gradient or an asymmetry that the structure's symmetry forbids. Where it makes a site's atoms differ, the largest is given. An NQR line leaves out the hyperfine field of that order, which would split it.", "The remaining notes are on the crystal's structure and ground state.", "r²SCAN binds trivalent Yb too weakly, by about 0.6 eV for each Yb atom beyond its usual error, and divalent YbCl₂ by 0.4, in our tests against measurement. It also puts Yb's filled 4f levels too high, which narrows the gap of a compound of divalent Yb or closes it.", "Beside the open 4f shell of trivalent Ce, Eu or Yb, the gap in r²SCAN usually opens at the 4f levels, and was 4 to 8 times too narrow in our tests on five oxides.", "r²SCAN can choose the wrong magnetic order, or give one to a crystal that really has none."], "caution": "Some of these results are doubtful; see the notes after them.", "values": {"sites": {"Li": {"Vzz_1e21_V_per_m2": 0.34, "asymmetry": 0.0, "isotope": "7Li", "quadrupole_coupling_size_MHz": 0.324, "highest_NQR_line_MHz": 0.162}, "Yb1": {"Vzz_1e21_V_per_m2": null}, "Yb2": {"Vzz_1e21_V_per_m2": null}, "Au": {"Vzz_1e21_V_per_m2": 30.0, "asymmetry": 0.0, "Vzz_axis": "along b", "isotope": "197Au", "quadrupole_coupling_size_MHz": 397, "highest_NQR_line_MHz": 198}, "O1": {"Vzz_1e21_V_per_m2": -0.7, "asymmetry": 0.0, "isotope": "17O", "quadrupole_coupling_size_MHz": 0.431, "highest_NQR_line_MHz": 0.129}, "O2": {"Vzz_1e21_V_per_m2": 11.3, "asymmetry": 0.04, "isotope": "17O", "quadrupole_coupling_size_MHz": 6.97, "highest_NQR_line_MHz": 2.09}}}, "structure": {"cell": {"a": 5.447, "b": 11.378, "c": 5.446}, "sites": [["Li", "2a", 0, 0, 0], ["Yb", "4i", 0, 0.3485, 0], ["Yb", "4j", 0, 0.1517, 0.5], ["Au", "2c", 0.5, 0, 0.5], ["O", "8m", 0.25, 0.25, 0.2498], ["O", "8o", 0.2452, 0, 0.2452]], "relaxed_in": "r²SCAN", "starting_structure": "a guess, made by putting other elements into another crystal's structure, and relaxing or resizing it with learned potentials"}, "ground_state": {"method": "r²SCAN", "program": "dft", "energy_above_hull_meV_per_atom": 72, "magnetic_order": "antiferromagnetic"}, "notes_on_the_results": {"notes": ["In 10²¹ V/m², Vzz comes out as +9.71 (asymmetry 0.34) at Yb1 and +9.99 (asymmetry 0.33) at Yb2. That isn't given as a value, since the f shell may be partly filled, and this calculation can't be relied on for which of its orbitals are filled.", "By Löwdin's projections in the DFT code, Au's d orbitals hold 8.97 electrons, and dxy + dx²−y² − (dxz + dyz)/2 − dz² is −0.63, with z along the axis of Vzz. These counts move charge from anions to cations, so they compare only between sites with like neighbours, and to about 0.03 electron. A positive imbalance makes Vzz more positive, but uneven p orbitals, which aren't counted, often outweigh it.", "The gradient at Au is less sure than the known error says. Those of linear gold(I) were 11 to 38% too small, and those of square-planar gold(III) up to 1.9 mm/s off, most of all where the measured one is near zero.", "The remaining notes are on the crystal's structure and ground state.", "The ground state's band edges weren't searched for again with spin–orbit coupling, so its gap with that may be too wide."]}, "run_times": {"this_property": ["r²SCAN single point with electric field gradients (28 atoms, 128 k-points, spin-polarised): 2.8 min on 4 vCPUs (Intel Xeon).", "r²SCAN single point (28 atoms, 128 k-points, spin-polarised): 66 s on 16 vCPUs (Intel Xeon).", "Together these used 29 vCPU-minutes."]}}